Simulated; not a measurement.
{"formula": "Ag2Mn2TaS6", "space_group": "C2/m", "property": "Bader charges", "method": {"name": "r²SCAN, with Bader's analysis of the density", "program": "our DFT code", "known_error": "In our tests on over 100 crystals, our DFT code's and VASP's mean charges of an element differed by 0.01 e in the median, and by about 0.3 e at most, in perchlorates, where our DFT code's match a calculation with all the electrons."}, "notes": ["A Bader charge is not an oxidation state: in a salt it's usually smaller, and in an alloy it also counts how the atoms share the space.", "Our own script averages the atoms' charges, and gives any maximum of the density on a bond between two like atoms of a non-metal or metalloid to those atoms.", "Electrons between the atoms, as in an electride, count as an atom's unless the density has a maximum there.", "The values leave out spin–orbit coupling.", "The remaining notes are on the crystal's structure and ground state.", "Without a U, r²SCAN can turn an insulating sulfide or selenide with moments into a metal, as r²SCAN did GaV₄S₈ in our tests, though most such metals had no gap in HSE06 either.", "r²SCAN can give a metal moments that are too large, or that the real one lacks, and can choose the wrong order."], "caution": "The crystal's structure or ground state is in some doubt; see the notes after the results.", "structure": {"cell": {"a": 6.096, "b": 10.922, "c": 6.33, "beta": 89.91}, "sites": [["Ag", "4g", 0, 0.3354, 0], ["Mn", "4h", 0, 0.3336, 0.5], ["Ta", "2c", 0, 0, 0.5], ["S", "4i", 0.3195, 0, 0.7256], ["S", "8j", 0.1692, 0.1616, 0.2811]], "relaxed_in": "r²SCAN", "starting_structure": "a calculated one from the Alexandria database"}, "values": {"mean_charges_e": {"Ag": 0.54, "Mn": 1.3, "Ta": 2.21, "S": -0.98}, "mean_basin_volumes_Å3": {"Ag": 18.1, "Mn": 10.3, "Ta": 12.0, "S": 23.6}}, "ground_state": {"method": "r²SCAN", "program": "our DFT code", "energy_above_hull_meV_per_atom": 61, "magnetic_order": "antiferromagnetic"}, "notes_on_the_results": {"notes": ["The remaining notes are on the crystal's structure and ground state.", "The crystal's relaxation moved far from the starting structure."]}, "run_times": {"this_property": ["Our DFT code, r²SCAN single point with Bader charges (22 atoms, 256 k-points, spin-polarised): 2.1 min on 16 vCPUs (AMD EPYC)."]}}